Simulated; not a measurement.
{"formula": "BiSc2IrO8", "space_group": "Cmmm", "property": "surface energy and band edges", "of": {"face": "(0 1 0)", "termination": "2 O, with BiSc2IrO4 at 1.29 Å beneath it as cut"}, "method": {"name": "r²SCAN on a slab, with HSE06 for the band edges that are marked so", "program": "dft", "known_error": "Magnets with a gap are untested, and on ten faces of other crystals ionisation energies were on average 0.8 eV too low in r²SCAN and 0.4 eV off in HSE06, and up to 1.7 and 1.1 too low."}, "notes": ["The slab was started in the crystal's magnetic order, and no other was tried at the face.", "The band edges are the crystal's own, and leave out the face's states in the gap.", "The moments are sizes, for each element's outermost atoms, however deep those lie. Each is within a sphere whose radius is about 0.4 of its atom's shortest bond, so a change in that bond at the face changes the value by that alone.", "The cut breaks 9.3 Sc–O (2.13 Å) bonds per nm², for the two new faces together.", "The slab's atoms weren't shaken in DFT, so any distortion that orders the orbitals at the face may have been missed. In our tests with a U on six faces whose ions have a choice of orbitals, shaking lowered two surface energies, by 12 and 23%.", "The slab is bare and stoichiometric. A learned potential (PET-OMat) chose its cut and starting positions, from which r²SCAN relaxed it, with its middle held. A reconstruction may have been missed.", "The remaining notes are on the crystal's structure and ground state.", "The magnetic orders were compared without spin–orbit coupling, which is strong on Ir, and can change which is lowest.", "r²SCAN can choose the wrong magnetic order, or give one to a crystal that really has none."], "caution": "The crystal's structure or ground state is in some doubt; see the notes after the results.", "values": {"surface_energy_J_per_m2": 0.74, "ionisation_energy_eV": 6.81, "electron_affinity_eV": 5.96, "ionisation_energy_hse06_eV": 7.8, "electron_affinity_hse06_eV": 5.7, "gap_at_face_eV": 0.57, "filled_surface_states_above_valence_top_eV": 0.28, "tensile_surface_stress_averaged_over_directions_N_per_m": 1.0, "outer_atoms_move_out_from_slab_middle_A": {"O": 0.04}, "moment_within_spheres_of_topmost_atoms_μB": {"Ir": 0.79}, "their_moment_within_spheres_in_the_crystal_μB": {"Ir": 0.8}}, "structure": {"cell": {"a": 6.674, "b": 6.835, "c": 6.43}, "sites": [["Bi", "2a", 0, 0, 0], ["Sc", "4l", 0, 0.5, 0.2544], ["Ir", "2d", 0, 0, 0.5], ["O", "4g", 0.3119, 0, 0], ["O", "4h", 0.2873, 0, 0.5], ["O", "8n", 0, 0.1889, 0.2697]], "relaxed_in": "r²SCAN", "starting_structure": "a calculated one from the Alexandria database", "slab": {"atoms": 120, "thickness_A": 17.1, "surface_cell": {"a": 6.67, "b": 12.86, "gamma": 90.0}}}, "ground_state": {"method": "r²SCAN", "program": "dft", "energy_above_hull_meV_per_atom": 0, "magnetic_order": "antiferromagnetic"}, "notes_on_the_results": {"notes": ["The values leave out spin–orbit coupling, which takes the crystal's gap from 0.85 to 0.81 eV, and can move both band edges.", "The remaining notes are on the crystal's structure and ground state.", "Without a U, the gap in r²SCAN of a compound with moments on an open d shell can be several times too narrow."]}, "run_times": {"this_property": ["The learned potential PET-OMat, first guess at the structure, which DFT may not use (24 atoms): 11 s on 4 vCPUs (Intel Xeon).", "The learned potential PET-OMat, screening and relaxations of candidate slabs, 5 runs: from 8 s (at most 96 atoms) to 6.9 min (at most 96 atoms, 8 faces) on 16 vCPUs, summing to 18 min.", "r²SCAN relaxation in a fixed cell, 6 runs (spin-polarised, cell with vacuum): from 61 s (72 atoms, 8 k-points, 5 steps) to 5.3 min (192 atoms, 4 k-points, 6 steps) on 16 vCPUs, summing to 21 min.", "r²SCAN single point, 15 runs (spin-polarised): from 16 s (24 atoms, 150 k-points) to 8.6 min (192 atoms, 9 k-points, cell with vacuum) on 16 vCPUs, summing to 41 min.", "r²SCAN single point, 2 runs (192 atoms, 25 k-points, spin-polarised, cell with vacuum): 8.0 to 8.9 min each on 32 vCPUs (AMD EPYC).", "r²SCAN single point with band energies, 4 runs (spin-polarised): from 11 s (24 atoms, 75 k-points, bands at 1 k-point) to 13 min (192 atoms, 9 k-points, bands at 10 k-points, cell with vacuum) on 16 vCPUs (AMD EPYC), summing to 21 min.", "r²SCAN single point with band energies (24 atoms, 3×3×3 k-mesh, bands at 1 k-point, spin-polarised): 22 s on 4 vCPUs (Intel Xeon).", "HSE06 single point with band energies (24 atoms, 3×3×3 k-mesh, bands at 5 k-points, spin-polarised): 44 s on 16 vCPUs (AMD EPYC).", "HSE06 single point, 2 runs (spin-polarised, cell with vacuum): 6.5 min (72 atoms, 6 k-points) and 16 min (120 atoms, 4 k-points) on 16 vCPUs (AMD EPYC).", "HSE06 single point, unfinished (96 atoms, 6 k-points, spin-polarised, cell with vacuum): 5.0 h on 32 vCPUs (Intel Xeon).", "Together these used 202 vCPU-hours.", "These runs were for 4 cuts of its faces together."]}}